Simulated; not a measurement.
{"formula": "Y3O", "space_group": "R-3c", "property": "magnetic ground state among collinear orders", "method": {"name": "r²SCAN", "program": "dft", "known_error": "On metals with no moment on V to Ni or in an f shell in our tests, it told rightly whether a magnet has a net moment or is an antiferromagnet in 4 of 7, gave moments to 7 of 18 that have no magnetic order, and made weak magnets' moments several times too large. Its competing phases and elements may have used one too. Put on one zero, their energies agreed within 0.13 meV per atom in nine of ten, but about one magnetic run in fifty ended in another state."}, "notes": ["The moments are spins alone, and a site's is that within a sphere whose radius is about 0.4 of its atom's shortest bond.", "r²SCAN can give a metal moments that are too large, or that the real one lacks, and can choose the wrong order."], "caution": "Some of these results are doubtful; see the notes after them.", "structure": {"cell": {"a": 6.139, "c": 17.134}, "sites": [["Y", "18e", 0.3482, 0, 0.25], ["O", "6b", 0, 0, 0]], "relaxed_in": "r²SCAN", "starting_structure": "a calculated one from the Alexandria database"}, "values": {"magnetic_order": "antiferromagnetic", "kind_of_order_is_decided_in_this_method": true, "net_moment_μB_per_formula_unit": 0.0, "site_moments_μB": {"Y": [0.15, -0.15], "O": [0.04, -0.04, 0.0]}, "list_of_orders": [{"order": "the ground state's order (spins opposed in none of the Y–Y pairs at 3.46 Å, half at 3.50 Å and half at 4.92 Å)", "energy_meV_per_magnetic_atom": -6.9}, {"order": "parallel spins", "energy_meV_per_magnetic_atom": 0}, {"order": "spins opposed in all of the Y–Y pairs at 4.92 Å (0.2 μB on only 1/3 of the Y)", "energy_meV_per_magnetic_atom": 12.1}, {"order": "no moments", "energy_meV_per_magnetic_atom": 29}]}, "ground_state": {"method": "r²SCAN", "program": "dft", "energy_above_hull_meV_per_atom": 99}, "notes_on_the_results": {"notes": ["By their coarse meshes of k-points, the list's energies can be several meV off.", "Spins are parallel out to 3.47 Å, and opposed in half of the Y–Y pairs at 3.49 Å and in half at 3.57 Å. The spins form (001) layers 2.9 Å apart, two up and two down. The pairs that O bridges at over 140° are Y–O–Y at 4.92 Å (180°), half opposed.", "This is the lowest state found from 13 collinear starts. The list's distances and energies, per Y, are from rougher runs with fewer k-points, on the structure relaxed from parallel spins. With the two compared states relaxed and with the full k-points, this state lies 7.4 meV per Y below parallel spins."]}}